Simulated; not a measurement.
{"fragment": "CH3CC", "formula": "C3H3", "face": "Rh(111)", "about": "Part of a network of reactions for the thermal atomic layer deposition of Rh on itself. The slab was cut from the crystal at rev-vdW-DF2's lattice (a = 3.811 Å), and is 6.6 Å thick, with its lowest 50% of atoms held. In rev-vdW-DF2's tests of this slab with Cl, CO and an adatom, a finer k-mesh than the energies' moved an energy of adsorption by up to 0.01 eV (0.6%), a wider cell (where the site was the same) by 0.04 eV (2.1%), and more held layers by 0.06 eV (3.0%), where the percentages are of those energies' mean size. The clean slab has no moment in rev-vdW-DF2, but r²SCAN+rVV10 has a magnetic state that is 3 meV an atom lower, which isn't used.", "method": "Plane-wave PAW DFT. rev-vdW-DF2 made the structures and vibrations, from starts that learned potentials proposed, and r²SCAN+rVV10, optB88-vdW and RPBE are single points on those structures. optB88-vdW is close kin to rev-vdW-DF2, so their agreement shows little, and RPBE has no dispersion, so it binds large fragments too weakly. A star marks what is adsorbed. Each fragment is alone in its cell on a clean face, where a film that grows is crowded and rough. Energies are electronic, with no zero-point energy unless they say so. The slab is Rh64, with its lowest 32 atoms held, in a cell of 1.01 nm² by 25 Å, with a dipole correction. Its k-mesh is 2×2 shifted for structures and 3×3 shifted for energies, which are extrapolated from a Gaussian smearing of 0.2 eV. Each energy had a search for lower electronic states. rev-vdW-DF2's also tested for a magnet, and the other methods have spin only where it found one. Free molecules and solids were relaxed in rev-vdW-DF2 too, in cells and meshes of their own, and each method has one cutoff for them and the slab. Atoms count as bonded within 1.22 times the sum of their covalent radii plus 0.1 Å, and hollows of different stacking aren't told apart. Wavenumbers are with the slab held still, so by the reduced mass the stretch of a bond to one of its atoms is too low, by up to about half where that atom is much the lighter.", "search": "The learned potential PET-MAD relaxed 112 starts, which were made by docking it at random sites. It then tried 64 changes to the lowest. Another learned potential relaxed 144 more starts. DFT relaxed 5 of the proposed structures.", "known_errors": ["Against 9 binding energies of H, O and small molecules on Ru, Rh and Ir, derived from measurements, the mean absolute error was 0.33 eV (29% of the mean size) in rev-vdW-DF2, 0.49 (43%) in r²SCAN+rVV10, 0.33 (29%) in optB88-vdW and 0.29 (25%) in RPBE. In rev-vdW-DF2, all of them were too strong. RPBE's error is mostly that of NH₃ and two alkanes, which it binds too weakly or not at all. In rev-vdW-DF2, 7 differences between them of over 0.2 eV (0.61 on average) were 25% off, and 100% had the right sign. So rev-vdW-DF2 missed our pass mark (0.2 eV and 25%, with differences under 50% off and 85% right in sign). Trends between faces are barely tested. No measured case had a halogen, a precursor or a large ligand, or was on Mo or a compound.", "A random 75 early fragments were searched again, about three times as hard and from another seed. In rev-vdW-DF2 that found a state over 0.1 eV lower (3% of a mean formation energy) in 6 of them, by at most 0.8 eV. The larger ones among them had had about 50 to 65 starts on PET-MAD, where later ones have 112."], "formation_energy_eV": {"reaction": "3 CH4(g) → CH3CC* + 4.5 H2(g)", "rev-vdW-DF2": 2.81, "r²SCAN+rVV10": 3.01, "optB88-vdW": 2.92, "RPBE": 3.85, "range": "1.04 eV, 33% of their mean size (0.20 eV without RPBE)", "signs": "agree"}, "in_rev-vdW-DF2": {"bonded": "C to 3 Rh (×2)", "bonds_to_the_slab_Å": {"C1–Rh(s)": [1.94, 2.02, 2.02], "C2–Rh(s)": [2.21, 2.21, 2.28]}, "own_bonds_Å": {"C1–C2": 1.39, "C2–C3": 1.5, "C3–H4": 1.1, "C3–H5": 1.1, "C3–H6": 1.1}, "bader_charge_e": -0.45, "bader_charges_e": {"C1": -0.37, "C2": -0.23, "C3": 0.05, "H4": 0.03, "H5": 0.04, "H6": 0.04}, "work_function_eV": {"clean": 5.43, "with_it": 4.95}, "d_band_centre_of_the_bonded_atoms_when_clean_eV": -1.77, "largest_move_of_a_slab_atom_Å": 0.13, "wavenumbers_cm-1": "80 112 148 259 308 322 407 554 893 958 1019 1327 1339 1405 1419 2929 2996 3016", "poses_and_their_eV_above_it_on_the_structures_mesh": [["C to 3 Rh (×2)", 0.0], ["C to 3 Rh; C to 2 Rh", 0.04]], "structure_Å": "C1 0.00 0.00 1.20; C2 0.00 -1.34 1.60; C3 0.00 -1.94 2.97; H4 0.04 -3.04 2.94; H5 0.87 -1.58 3.53; H6 -0.91 -1.64 3.50; Rh(s) -1.46 -0.77 0.04; Rh(s) 1.46 -0.78 0.04; Rh(s) -0.01 1.62 0.13; Rh(s) 0.00 -3.04 0.09"}, "run_times": ["a search for a fragment's poses with the learned potential PET-MAD (70 atoms): 432 s on 16 vCPUs (AMD EPYC).", "relaxations with a learned potential, and not DFT (70 atoms): 23 s on one shared H100.", "rev-vdW-DF2 relaxation of a slab, 6 runs (64 to 70 atoms): 27 to 138 s each on 16 vCPUs (AMD EPYC).", "rev-vdW-DF2 single point on a slab, with a search for lower electronic states, 4 runs (64 to 70 atoms): 18 to 394 s each on 16 vCPUs (AMD EPYC).", "r²SCAN+rVV10 single point on a slab, with a search for lower electronic states, 2 runs (64 to 70 atoms): 101 to 212 s each on 16 vCPUs (AMD EPYC).", "optB88-vdW single point on a slab, with a search for lower electronic states, 2 runs (64 to 70 atoms): 40 to 61 s each on 16 vCPUs (AMD EPYC).", "RPBE single point on a slab, with a search for lower electronic states, 2 runs (64 to 70 atoms): 29 to 66 s each on 16 vCPUs (AMD EPYC).", "rev-vdW-DF2 force constants of an adsorbate by finite differences in the DFT code (70 atoms): 639 s on 16 vCPUs (AMD EPYC)."]}